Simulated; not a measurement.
{"formula": "ZrN", "space_group": "Fm-3m", "property": "the elastic constants, and the bulk, shear and Young's moduli", "method": {"name": "small strains, starting from the crystal as relaxed in rVV10", "program": "VASP 6.6.1", "run_in": "rVV10", "as_run": ["VASP strained the relaxed crystal, in rVV10."], "in_general": "The cell is strained slightly along each independent direction, its atoms are relaxed, and the elastic constants are read from the stresses, in the ground state's own method and magnetic order. The moduli are Hill's means for a dense polycrystal at 0 K. They say how a perfect crystal gives at first, and nothing of when it yields or breaks. Our DFT code, VASP or ABINIT gives the forces and stresses, and our own scripts fit the constants to them. Outside our DFT code they also relax the atoms, and they correct VASP's stress for its cutoff."}, "notes": ["VASP strained the relaxed crystal, in rVV10."], "values": {"bulk_modulus_in_GPa": 241, "shear_modulus_in_GPa": 140, "Young's_modulus_in_GPa": 353}, "structure": {"cell": {"a": 4.631}, "sites": [["Zr", "4a", 0, 0, 0], ["N", "4b", 0.5, 0.5, 0.5]], "relaxed_in": "rVV10", "starting_structure": "a measured one from the Crystallography Open Database"}, "notes_on_the_results": {"notes": ["Elastic constants in GPa (atoms relaxed under strains of about 2%): C₁₁ = 506, C₁₂ = 109, C₄₄ = 111.", "A polycrystal, by Hill's mean: bulk modulus 241 GPa, shear modulus 140 GPa, Young's modulus 353 GPa, Poisson's ratio 0.26."]}, "run_times": {"this_calculation": ["The learned potential PET-OMat, finite-difference Hessian to precondition DFT's relaxation, 2 runs (2 atoms): 1 s each on 4 vCPUs (Intel Xeon).", "VASP, rVV10 relaxation in a fixed cell for the elastic constants, 2 runs (2 atoms, 25×25×25 k-mesh, 1 step): 2.8 to 2.9 min each on 16 vCPUs (Intel Xeon).", "Together these used 90 vCPU-minutes."]}}